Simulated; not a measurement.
{"formula": "Ca5Al2Si2N8", "space_group": "Pbcn", "property": "orbital make-up of the electronic states", "method": {"name": "r²SCAN, with Löwdin's projections of the states", "program": "our DFT code", "known_error": "In our tests on 61 crystals, our DFT code and VASP agreed within 0.05 eV on a centre and 1 point on a share nine times in ten, but another choice of orbitals often changes a share by 10 to 60% of itself, and typically moves a centre by 0.1 eV, or by 0.3 for an early metal's d and 0.7 for a metal's p."}, "notes": ["Our DFT code projects the states on free atoms' orbitals, made orthogonal by Löwdin's method, and our own script averages over energy, so counts and shares are approximate.", "A shell's centre is the mean energy of the middle 80% of its filled states, over all its element's atoms, and its marks are the means around their 10% and 90% points. Its count includes its share of the bonds, so a formally empty shell has one too.", "What a shell has below the lowest energy that is counted, as in the 2s bands of N, O and F, is left out, so its count can be short.", "Energies are from the valence-band top, and states are counted down to −12 eV. A shell may have gaps between its marks, so its centre is a mean and needn't be a level. Weight in a distant band can pull a mark far out, and the centre too.", "The shares of the highest filled and the lowest empty state are means over any states that are degenerate with them. Those within 0.3 eV can differ, since a flatter band nearby can outweigh that state.", "The rest of the states lies in shells that aren't named, such as most elements' outer s, or in no orbital, as between the atoms. Most metals' empty p shells aren't projected on, so their neighbours' counts and shares take in part of that weight.", "The empty d shell of Ca is projected on for the shares, and not for the counts.", "The d shell of Ca is wide enough to take in part of the neighbours' states, so its weight in the filled states can be too high.", "The remaining notes are on the crystal's structure and ground state.", "The gap in r²SCAN is typically 20 to 30% too narrow, by our tests."], "structure": {"cell": {"a": 9.225, "b": 6.141, "c": 15.448}, "sites": [["Ca", "4c", 0, 0.1384, 0.25], ["Ca", "8d", 0.141, 0.1259, 0.5748], ["Ca", "8d", 0.1976, 0.1698, 0.8964], ["Al", "8d", 0.1451, 0.411, 0.737], ["Si", "8d", 0.0065, 0.4064, 0.4294], ["N", "8d", 0.0188, 0.4275, 0.8385], ["N", "8d", 0.0466, 0.1409, 0.4097], ["N", "8d", 0.1409, 0.4858, 0.0052], ["N", "8d", 0.2242, 0.1362, 0.7328]], "relaxed_in": "r²SCAN", "starting_structure": "a calculated one from the Materials Project"}, "values": {"filled_shells": {"Al 3p": {"electrons_per_atom": 1.0, "centre_eV": -3.17, "lower_mark_eV": -5.4, "upper_mark_eV": -1.4}, "Si 3p": {"electrons_per_atom": 1.1, "centre_eV": -4.16, "lower_mark_eV": -5.5, "upper_mark_eV": -2.2}, "N 2p": {"electrons_per_atom": 4.7, "centre_eV": -2.32, "lower_mark_eV": -5.3, "upper_mark_eV": -0.6}}, "shares_within_0.3_eV_of_the_valence_band_top_percent": {"N 2p": 87, "Ca 3d": 9, "Al 3p": 1, "the rest": 3}, "shares_within_0.3_eV_of_the_conduction_band_bottom_percent": {"Ca 3d": 73, "Al 3p": 8, "N 2p": 5, "Si 3p": 3, "the rest": 11}, "shares_of_the_highest_filled_state_percent": {"N 2p": 89, "Ca 3d": 6, "Al 3p": 1, "the rest": 4}, "shares_of_the_lowest_empty_state_percent": {"Ca 3d": 80, "Al 3p": 5, "Si 3p": 3, "N 2p": 3, "the rest": 8}}, "ground_state": {"method": "r²SCAN", "program": "our DFT code", "energy_above_hull_meV_per_atom": 0, "magnetic_order": "none"}, "run_times": {"this_property": ["Our DFT code, r²SCAN single point with density of states, 2 runs (68 atoms, 36 k-points, 216-point k-mesh for the density of states): 3.0 to 3.1 min each on 16 vCPUs (AMD EPYC).", "Of these, the runs added for the analysis of the shells (methods run: r²SCAN) used 50 vCPU-minutes.", "Of these, the runs added for the analysis of the band edges (methods run: r²SCAN) used 48 vCPU-minutes.", "A calculation may also rest on runs that weren't added for it."]}}